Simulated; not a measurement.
{"formula": "CsUCl4", "space_group": "C2/c", "property": "orbital make-up of the electronic states", "method": {"name": "r²SCAN+U (U = 1 eV on uranium), with Löwdin's projections of the states", "program": "dft", "known_error": "We haven't tested it with a U on an f shell, and without a U another choice of orbitals often changes a share by 10 to 60% of itself, and typically moves a centre by 0.1 eV, or by 0.3 for an early metal's d and 0.7 for a metal's p."}, "notes": ["The DFT code projects the states on free atoms' orbitals, made orthogonal by Löwdin's method, and our own script averages over energy, so counts and shares are approximate.", "A shell's centre is the mean energy of the middle 80% of its filled states, over all its element's atoms, and its marks are the means around their 10% and 90% points. Its count includes its share of the bonds, so a formally empty shell has one too.", "Energies are from the valence-band top, and states are counted down to −12 eV, or −17 for Cs 5p, U 6d and Cl 3p. A shell may have gaps between its marks, so its centre is a mean and needn't be a level. Weight in a distant band can pull a mark far out, and the centre too.", "The U lowers the filled states of the shell that it acts on and raises the empty ones, so these figures depend on its size.", "In reality the 5f states of U are much changed by spin–orbit coupling and by correlation, which are left out, so their figures are only a rough guide.", "The shares of the highest filled and the lowest empty state are means over any states that are degenerate with them. Those within 0.3 eV can differ, since a flatter band nearby can outweigh that state.", "The rest of the states lies in shells that aren't named, such as most elements' outer s, or in no orbital, as between the atoms. Most metals' empty p shells aren't projected on, so their neighbours' counts and shares take in part of that weight.", "The empty d shell of Cs isn't projected on, so the other atoms' shares take in part of that weight.", "The d shell of U is wide enough to take in part of the neighbours' states, so its weight in the filled states can be too high.", "These states are calculated without spin–orbit coupling, which would split Cs 5p.", "The remaining notes are on the crystal's structure and ground state.", "The ground state's moments on uranium are the spins alone, without the orbital moments that spin–orbit coupling brings. The real moments on uranium, and their order, may be quite different, or they may vanish.", "The ground state's two gaps alone don't show whether spin–orbit coupling has inverted the bands.", "In our tests on UO₂, CeO₂ and CeF₃, the gap in r²SCAN+U was about 1 to 3 eV too narrow (against the measured gaps in Chen and Kaltsoyannis, J. Phys. Chem. C 126, 11426, 2022; Lukens et al., Chemical Science, 2023; and Itoh et al., Journal of Luminescence, 2009).", "r²SCAN+U can choose the wrong magnetic order, or give one to a crystal that really has none."], "caution": "The crystal's structure or ground state is in some doubt; see the notes after the results.", "values": {"filled_shells": {"Cs 5p": {"electrons_per_atom": 6.0, "centre_eV": -8.25, "lower_mark_eV": -8.3, "upper_mark_eV": -8.1}, "U 6d": {"electrons_per_atom": 1.9, "centre_eV": null, "lower_mark_eV": null, "upper_mark_eV": -1.4}, "U 5f": {"electrons_per_atom": 3.0, "centre_eV": -0.59, "lower_mark_eV": -2.9, "upper_mark_eV": -0.3}, "Cl 3p": {"electrons_per_atom": 5.4, "centre_eV": -3.59, "lower_mark_eV": -4.7, "upper_mark_eV": -2.5}}, "shares_within_0.3_eV_of_the_valence_band_top_percent": {"U 5f": 74, "U 6d": 14, "Cl 3p": 11, "the rest": 1}, "shares_within_0.3_eV_of_the_conduction_band_bottom_percent": {"U 5f": 74, "U 6d": 15, "Cl 3p": 10, "the rest": 1}, "shares_of_the_highest_filled_state_percent": {"U 6d": 78, "Cl 3p": 19, "the rest": 3}, "shares_of_the_lowest_empty_state_percent": {"U 5f": 91, "Cl 3p": 8}, "other_spins_edge_below_the_valence_band_top_eV": 2.26, "other_spins_edge_above_the_conduction_band_bottom_eV": 1.08, "top_and_bottom_have_opposite_spins": false}, "structure": {"cell": {"a": 8.591, "b": 14.735, "c": 6.868, "beta": 103.05}, "sites": [["Cs", "4e", 0, 0.1466, 0.25], ["U", "4e", 0, 0.499, 0.25], ["Cl", "8f", 0.0829, 0.3509, 0.5252], ["Cl", "8f", 0.2358, 0.0483, 0.9271]], "relaxed_in": "r²SCAN+U (U = 1 eV on uranium)", "starting_structure": "a calculated one from the Alexandria database"}, "ground_state": {"method": "r²SCAN+U", "program": "dft", "energy_above_hull_meV_per_atom": 65, "magnetic_order": "ferromagnetic", "kind_of_order_is_decided_in_this_method": false}, "notes_on_the_results": {"notes": ["Part of U 6d lies far down, among the s bands, which pull its lower mark down to −15.7 eV, and can pull its centre too, which comes out at −5.73 eV, so neither is given as a value.", "The highest energy at which Cs 5p holds most of the states is −8.19 eV, and the next band begins 2.60 eV above that.", "The remaining notes are on the crystal's structure and ground state.", "The magnetic order is undecided, since the lowest states are too close to rank with confidence.", "The electrons with a U may settle in several states, and this is the lowest that a search found in this cell."]}, "run_times": {"this_property": ["r²SCAN+U single point with density of states (12 atoms, 80 k-points, 576-point k-mesh for the density of states, spin-polarised): 1.9 min on 16 vCPUs (Intel Xeon)."]}}